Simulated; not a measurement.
{"formula": "YRh2Ge2", "space_group": "I4/mmm", "property": "optical response and colour of a metal", "method": {"name": "r²SCAN", "program": "dft", "known_error": "In our tests on 21 metals, its reflectance near 633 nm missed the measured one by 4 percentage points in the median, but by 19 to 28 in copper, TiN and AuAl₂, and in an earlier test by 38 in VN."}, "notes": ["The spectrum is that of independent particles, without local fields or spin–orbit coupling. The free electrons' damping isn't calculated, but taken as 0.1 eV. The transitions between bands are smeared by 0.1 eV, and their lifetimes, which would smooth peaks and dips, are left out.", "A reflectance is a flat surface's at normal incidence, and the colour is that of its mirror reflection in daylight. They and ε are means over polarisations. The film is free-standing and has that mean ε, and the sunlight is AM1.5G. The sphere is far smaller than the wavelength, and a value for a range is a mean over photon energy.", "The lowest plasmon is taken as the first energy at which ε₁ rises through zero with an ε₂ under 2, or under 5 if that zero is sharp. The strongest peak of energy loss can lie far higher. Over 8 eV ε₁ often grazes zero, so the plasmon can be many eV wide, and another zero could have counted. Its energy hasn't been tested against measurement."], "values": {"unscreened_plasma_energy_of_free_electrons_eV": 4.13, "least_unscreened_plasma_energy_over_polarisations_eV": 3.44, "polarisation_of_plasmon_and_onset": "along c", "lowest_plasmon_eV": 15.14, "interband_onset_eV": null, "reflectance_percent": {"450 nm": 44, "550 nm": 49, "633 nm": 53, "650 nm": 54}, "permittivity_at_633_nm": {"ε1": -0.62, "ε2": 16}, "interband_ε2": {"0.5 eV": 48, "0.75 eV": 37, "1 eV": 31, "1.25 eV": 23, "1.5 eV": 19, "2 eV": 16, "3 eV": 9.4, "5 eV": 8.7}, "plasmonic_quality_−ε1/ε2_at_633_nm": 0.04, "colour_CIELAB": {"L*": 75, "a*": 2, "b*": 6, "C*": 6}, "sunlight_absorbed_by_an_opaque_piece_percent": 44, "daylight_through_a_10_nm_film_percent": 31, "width_of_hyperbolic_range_eV": 0.0, "absorption_of_a_small_sphere_in_water_um2_per_um3": {"400 to 700 nm": 19, "700 to 1350 nm": 5.5}, "mean_interband_ε2_from_800_to_2500_nm": 31}, "structure": {"cell": {"a": 4.109, "c": 10.304}, "sites": [["Y", "2a", 0, 0, 0], ["Rh", "4d", 0, 0.5, 0.25], ["Ge", "4e", 0, 0, 0.3779]], "relaxed_in": "r²SCAN", "starting_structure": "a measured one from the Crystallography Open Database"}, "ground_state": {"method": "r²SCAN", "program": "dft", "energy_above_hull_meV_per_atom": 0, "magnetic_order": "none"}, "notes_on_the_results": {"notes": ["The free electrons' plasma energy is 4.13 eV (3.4 across c and 5.3 along c). The plasmon is given for light polarised along c, where the crystal conducts best. That polarisation's ε₁ first rises through zero at 2.47 eV, but with an ε₂ of 6.8 that is too damped to count as a plasmon. The lowest zero that is sharp, or has little loss, is the plasmon at 15.14 eV.", "For light polarised along c, the ε₂ of the transitions between bands is already over 1 at 0.3 eV, the lowest energy that is looked at, so no onset is given. A clear window, in which it stays under 1 just above the plasmon, is looked for only where the plasmon lies under 5 eV.", "At 633 nm, by axis, ε is 1.6 + 20i across c and −5.1 + 9.9i along c. Depending on the polarisation, it reflects 52% across c and 55% along c, a contrast of 3 points.", "The absorption of a small sphere of it in water has no strong, clear peak between 0.5 and 5 eV, but rises to 48 μm² per μm³ by 5 eV. The sphere's plasmon needs ε₁ near −3.5 and a small ε₂.", "From 0.60 eV to 2.46 eV, ε₁ is negative for one polarisation and positive for another, and that is the widest of several such stretches. But to count as hyperbolic it has to be larger in size than ε₂ in both, and no such range is 0.05 eV wide. Within that stretch it comes nearest at 0.88 eV, where ε is 15 + 29i across c and −55 + 40i along c."]}, "run_times": {"this_property": ["r²SCAN single point with independent-particle optics (5 atoms, 864 k-points, 42 empty bands): 3.5 min on 4 vCPUs (AMD EPYC)."]}}